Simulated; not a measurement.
{"material": "amorphous Fe₇₆Si₁₃B₁₁", "nominal_atomic_percent": {"B": 11.0, "Fe": 76.0, "Si": 13.0}, "how_its_cells_were_made": "The learned potential PET-OMat-S 1.0 cooled 4 melts of about 100 atoms (starting temperature 2300 to 2600 K) at 64 to 73 K/ps, with its pressure corrected to DFT's, to 45% of their starting temperature, and then to 300 K in a few ps. VASP, in r²SCAN at one k-point, with collinear spin from a ferromagnetic start, then relaxed each glass's atoms and volume at 0 K. So fast a quench leaves more disorder than a real glass has, and the composition may really crystallise or unmix.", "cell": "Number 4 of 4. One cell's values scatter about the glass's.", "atoms_in_the_cell": {"B": 12, "Fe": 77, "Si": 13}, "structure": {"method": "A learned potential's quench, relaxed in r²SCAN by VASP.", "cubic_cell_side_angstrom": 10.433, "positions_angstrom": {"B": [[2.28, 5.66, 6.07], [5.28, 0.11, 7.24], [2.95, 6.88, 3.5], [1.12, 0.31, 3.5], [3.83, 8.28, 4.13], [9.92, 2.99, 5.11], [2.15, 8.05, 8.95], [4.83, 7.55, 7.45], [7.49, 2.92, 7.45], [9.95, 9.26, 0.11], [7.67, 4.55, 8.28], [2.63, 0.6, 2.73]], "Fe": [[1.66, 6.29, 9.74], [2.16, 7.6, 5.25], [0.33, 2.86, 8.7], [10.29, 7.81, 9.11], [9.43, 1.61, 6.97], [8.23, 8.02, 3.96], [6.89, 6.29, 2.14], [1.52, 2.28, 4.11], [8.19, 6.64, 8.19], [3.74, 9.37, 8.54], [9.75, 5.1, 9.4], [8.29, 1.97, 1.63], [6.0, 3.93, 2.22], [8.59, 4.39, 1.42], [4.19, 7.26, 9.64], [8.24, 3.96, 4.18], [3.3, 0.68, 6.99], [4.62, 7.62, 1.82], [1.26, 9.75, 9.56], [4.7, 5.71, 3.19], [9.3, 4.12, 6.95], [0.68, 0.12, 5.53], [1.91, 4.03, 0.01], [4.43, 6.46, 5.52], [5.31, 9.49, 0.16], [7.36, 10.38, 3.53], [7.67, 2.08, 5.53], [5.09, 1.04, 9.16], [7.31, 0.82, 7.91], [5.85, 1.08, 1.6], [9.63, 1.4, 3.6], [1.59, 8.96, 7.14], [10.31, 2.84, 0.67], [1.91, 1.56, 9.91], [1.23, 2.77, 6.37], [6.51, 7.34, 10.34], [2.91, 10.35, 4.72], [6.19, 8.83, 8.27], [5.71, 5.92, 8.24], [8.15, 9.04, 9.56], [4.16, 2.77, 0.21], [0.35, 6.6, 7.11], [3.97, 4.44, 6.7], [0.73, 6.81, 3.36], [8.72, 9.96, 1.53], [4.98, 5.33, 0.52], [6.78, 4.66, 6.42], [4.08, 2.07, 3.1], [8.39, 2.85, 9.35], [5.23, 0.76, 4.86], [2.56, 6.27, 1.61], [8.84, 7.18, 0.74], [0.44, 4.95, 5.2], [0.68, 7.97, 1.18], [4.33, 8.95, 6.13], [2.69, 4.71, 4.27], [8.91, 8.87, 7.27], [1.53, 4.7, 7.83], [2.27, 8.89, 2.85], [5.87, 8.24, 4.13], [10.13, 9.34, 3.35], [3.46, 0.52, 0.85], [5.5, 2.2, 6.78], [6.71, 7.38, 6.35], [0.06, 3.83, 3.0], [9.68, 0.7, 9.52], [5.71, 3.57, 8.66], [4.57, 9.86, 2.76], [1.92, 2.37, 1.82], [5.3, 3.79, 4.69], [2.99, 6.81, 7.57], [7.26, 5.16, 10.17], [0.75, 0.19, 1.36], [8.79, 6.24, 5.64], [6.77, 9.76, 5.95], [2.86, 8.68, 0.53], [3.08, 2.72, 8.2]], "Si": [[3.46, 2.44, 5.44], [1.06, 0.79, 7.77], [8.86, 10.27, 5.28], [3.64, 4.91, 9.03], [6.52, 2.97, 0.29], [3.49, 4.11, 2.0], [7.32, 0.66, 10.24], [9.06, 5.91, 3.16], [6.66, 2.18, 3.5], [6.79, 8.68, 1.92], [0.3, 5.51, 1.19], [6.67, 5.92, 4.45], [10.32, 8.16, 5.39]]}}, "density": {"method": "The volume that VASP's r²SCAN gave after the learned potential's quench.", "known_error": "Against 31 measured amorphous metals it was 3% high on average, and its root-mean-square error in a change was 9%.", "g_per_cm3": 7.01}}